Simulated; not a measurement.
{"material": "amorphous ZnSnO₃", "defect": "H in place of O", "method": "These results are calculated by density functional theory, in the hybrid HSE06 unless a key names another functional. The film is modelled by 6 periodic cells, with no surface, which were chosen from 8 for a low energy and a wide gap. First the learned potential PET-MAD-S 1.6 quenched them from the melt at about 60 K/ps, with springs to keep hot anions from pairing. r²SCAN then aged each by keeping whichever of over 100 local disturbances lowered it, and r²SCAN+rVV10 relaxed it to zero stress. Plain r²SCAN then relaxed its atoms once more. Each site is a random O atom of a cell. The film only relaxes about the defect, and isn't melted or annealed with it, so an impurity that was there during growth may be bonded otherwise. Our plane-wave PAW DFT code relaxed each charge at fixed volume and spin, first in r²SCAN (500 eV) from distorted starts and from the neighbouring charges' structures, and then in HSE06 (450 eV) from the best of those, at the k-point (¼, ¼, ¼), with Γ too for the band edges. Spin–orbit coupling and zero-point motion are left out. Charged cells have Kumagai and Oba's correction, and vertical levels that of Gake et al., both in our own code, with the film's dielectric constants from perturbation theory in r²SCAN, at Γ in one to three of its cells.", "known_error": "In our tests, mostly on vacancies, H and main-group guests in oxides and nitrides, a site's thermodynamic level in HSE06 moved by 0.05 eV in VASP at the same structures (root mean square), by 0.2 in a cell four times as large, and by 0.2 with 60% more starts, which moved a mean of six sites by 0.1. Most hardly moved, and a few by 1 eV or more. Those starts moved HSE06's vertical levels by 0.4 eV, and formation energies in both HSE06 and r²SCAN by 0.2, apart from two sites in Si₃N₄. Where we compared them, HSE06's gaps of such cells lay from about 1.5 eV under measured ones (SiO₂ and AlN) to about 1 over (Nb₂O₅), so whether a level near an edge is in a real film's gap isn't settled.", "check_against_measurements": "In HSE06, eleven vertical levels in amorphous oxides were 0.9 eV from measured absorption, photoemission and detrapping energies (root mean square), which misses our bar of 0.6, though an absorption also has the attraction that these leave out. The error in a change was 1.2 eV, against 2.1 for predicting none. HSE06's thermodynamic levels in two silicate glasses failed against redox potentials in melts: under 80% of pairs were in order, and changes were worse than predicting none. A melt compensates each charge and these cells don't, and the errors follow the defect's charge, by about 1 eV for each unit.", "definitions": "A level is the Fermi level at which two relaxed charges are equal in energy, whatever barrier lies between them. A vertical level keeps the atoms of its first charge, and has no attraction between electron and hole. Each method's edges are its own highest filled and lowest empty levels of the same cell with nothing added. They can be tail states, and they and the film's own traps can lie on the miscoordinated atoms that a fast quench leaves. U is the level at which a charge gains an electron less that at which it loses one. It is given only at sites where every carrier is on or beside the defect, so its mean needn't be the difference of the mean levels. A carrier counts as spread if under about half of it lies in a sphere of 15 atoms' volume. So small a cell can't hold a shallow, hydrogen-like state. A state with no unpaired electron is spin-restricted. Each method has its own state of each charge, which is the lowest that it found, except that one with a spread carrier has to be 0.7 eV lower to count, and one with a carrier trapped elsewhere 0.5 eV. Charges that weren't tried can be lower, as the film itself can trap further carriers. A bond is any contact within 0.45 Å of the covalent radii's sum that no third atom bridges at over 80°. Formation energies have the Fermi level at the method's own valence edge, and exchange atoms with H₂ molecules and O₂ molecules. They leave out what the glass itself gained, where undoing the defect shows a gain. An atom's spin or share is that in its Voronoi cell.", "charges_tried": ["+1", "0", "−1"], "site": "6 of 6", "place_angstrom": [8.44, 6.71, 2.8], "bonds_of_the_O_that_was_there_in_r2scan": "Sn at 2.08, Sn at 2.12, Sn at 2.21, Zn at 2.23 Å", "the_host_cells_atoms_by_number_of_bonds_in_r2scan": {"O": {"3": 43, "4": 20}, "Sn": {"5": 6, "6": 15}, "Zn": {"4": 16, "5": 5}}, "structure_before_relaxing_made_from_the_r2scan_host": {"lattice_angstrom": [[10.931, -0.06, -0.038], [-0.057, 10.764, -0.009], [-0.039, -0.009, 11.216]], "positions_angstrom": {"O1": [8.85, 0.82, 0.41], "O2": [0.03, 9.98, 2.48], "O3": [3.78, 0.92, 6.0], "O4": [9.13, 6.54, 5.35], "O5": [6.94, 2.47, 2.72], "O6": [0.09, 7.4, 3.5], "O7": [7.5, 9.18, 10.05], "O8": [3.66, 3.14, 4.32], "O9": [6.67, 7.82, 4.94], "O10": [1.49, 5.23, 7.82], "O11": [2.49, 6.38, 4.69], "O12": [9.9, 8.09, 0.79], "O13": [5.19, 1.1, 9.05], "O14": [1.04, 8.43, 9.97], "O15": [1.39, 2.72, 6.97], "O16": [0.16, 9.62, 6.33], "O17": [8.4, 1.33, 8.66], "O18": [10.15, 7.43, 7.9], "O19": [6.67, 2.05, 6.4], "O20": [10.23, 5.59, 9.91], "O21": [7.55, 6.45, 10.49], "O22": [5.57, 5.61, 3.37], "O23": [9.93, 2.51, 2.31], "O24": [7.69, 4.59, 1.11], "O25": [5.06, 8.12, 0.39], "O26": [9.46, 3.15, 10.82], "O27": [7.79, 9.44, 2.19], "O28": [5.07, 5.14, 11.92], "O29": [5.25, 8.93, 8.5], "O30": [4.6, 8.67, 2.99], "O31": [5.09, 5.97, 9.47], "O32": [0.3, 4.28, 4.61], "O33": [3.5, 3.14, 10.13], "O34": [3.05, 5.8, 2.16], "O35": [7.09, 6.81, 7.83], "O36": [1.99, 7.91, 7.73], "O37": [4.65, 6.7, 6.61], "O38": [9.16, 1.73, 5.3], "O39": [0.8, 2.66, 9.71], "O40": [2.32, 9.14, 4.65], "O41": [3.38, 0.27, -0.01], "O42": [0.52, 0.4, 0.07], "O43": [6.07, 10.71, 4.37], "O44": [2.33, 0.14, 8.51], "O45": [4.39, 9.18, 6.18], "O46": [8.46, 4.35, 4.12], "O47": [1.25, 1.35, 3.98], "O48": [6.56, 2.66, 10.96], "O49": [4.16, 3.8, 7.36], "O50": [7.84, 9.45, 6.82], "O51": [10.45, 5.29, 1.55], "O52": [6.58, 4.74, 5.91], "O53": [3.79, 0.43, 2.8], "O54": [4.28, 2.77, 1.44], "O55": [10.21, 10.38, 8.95], "O56": [9.21, 9.49, 4.53], "O57": [6.89, 4.1, 8.69], "O58": [9.34, 4.28, 7.21], "O59": [1.84, 5.34, 10.55], "O60": [5.78, 0.16, 0.94], "O61": [2.3, 8.64, 1.45], "O62": [1.64, 3.3, 1.23], "Sn63": [4.01, 10.29, 4.56], "Sn64": [5.57, 5.25, 7.63], "Sn65": [2.43, 3.54, 8.43], "Sn66": [6.09, 7.77, 9.91], "Sn67": [9.93, 1.39, 9.9], "Sn68": [8.26, 2.65, 1.21], "Sn69": [8.15, 3.34, 5.93], "Sn70": [9.49, 8.31, 6.16], "Sn71": [0.61, 9.2, 0.56], "Sn72": [0.19, 4.24, 11.27], "Sn73": [0.83, 6.62, 9.08], "Sn74": [0.87, 9.58, 8.2], "Sn75": [7.26, 6.0, 4.41], "Sn76": [6.1, 8.25, 6.81], "Sn77": [6.52, 4.71, 10.6], "Sn78": [9.45, 8.53, 2.76], "Sn79": [2.96, 7.67, 6.04], "Sn80": [4.05, 9.67, 1.27], "Sn81": [3.22, 4.43, 0.62], "Sn82": [4.84, 1.62, 10.95], "Sn83": [10.13, 5.52, 3.56], "Zn84": [8.95, 6.29, 0.67], "Zn85": [6.49, 8.99, 3.42], "Zn86": [2.28, 2.12, 5.45], "Zn87": [10.54, 2.41, 4.13], "Zn88": [4.13, 10.63, 7.94], "Zn89": [0.66, 10.25, 4.46], "Zn90": [6.7, 2.13, 8.45], "Zn91": [7.51, 10.12, 0.45], "Zn92": [8.22, 10.15, 8.62], "Zn93": [5.88, 4.02, 2.28], "Zn94": [1.99, 7.36, 3.0], "Zn95": [-0.34, 0.94, 1.79], "Zn96": [8.82, 5.83, 8.37], "Zn97": [3.6, 5.01, 3.98], "Zn98": [4.89, 2.59, 5.84], "Zn99": [4.8, 6.81, 1.9], "Zn100": [5.79, 1.03, 2.75], "Zn101": [7.88, 0.27, 5.33], "Zn102": [1.96, 1.11, 10.2], "Zn103": [0.22, 4.29, 6.56], "Zn104": [2.72, 2.17, 2.69], "H105": [8.44, 6.71, 2.8]}}, "gap_in_hse06_ev": 2.66, "gap_in_r2scan_ev": 1.42, "levels": [{"charges": "+1/0", "above_valence_edge_in_hse06_ev": null, "below_conduction_edge_in_hse06_ev": null, "notes_on_hse06": ["Here there is no value, as a carrier is spread over the cell at charge 0."]}, {"charges": "0/−1", "above_valence_edge_in_hse06_ev": null, "below_conduction_edge_in_hse06_ev": null, "notes_on_hse06": ["Here there is no value, as a carrier is spread over the cell at charge 0 and −1."]}], "gained_by_the_glass_itself_in_hse06_ev": 0.02, "states_in_hse06": [{"charge": "+1", "unpaired_electrons": 0, "lowest_of_the_charges_tried_at_fermi_levels": "throughout the gap", "formation_energy_in_hse06_ev": 0.77, "formation_energy_in_r2scan_ev": 1.87, "correction_included_in_hse06_ev": 0.08, "bonds_of_the_added_H": "Sn at 1.87, Sn at 2.03 Å", "unpaired_electrons_tried_in_either_method": [0], "starts": {"HSE06": 1, "r²SCAN": 7}, "largest_force_ev_per_angstrom": 0.034, "relaxed_positions_of_atoms_that_moved_over_0.15_angstrom": {"O4": [8.87, 6.72, 5.7], "O6": [-0.09, 6.94, 3.34], "O9": [6.6, 7.96, 4.94], "O10": [1.51, 5.31, 7.67], "O16": [0.06, 9.86, 6.45], "O20": [10.36, 5.59, 9.8], "O21": [7.47, 6.52, 10.62], "O23": [9.92, 2.68, 2.39], "O27": [7.81, 9.1, 2.14], "O32": [0.35, 4.04, 4.53], "O33": [3.45, 2.93, 10.1], "O38": [8.96, 1.73, 5.27], "O43": [5.96, 10.81, 4.33], "O46": [8.5, 4.53, 4.07], "O50": [7.77, 9.59, 6.8], "O51": [10.49, 5.27, 1.22], "O55": [10.2, 10.3, 9.12], "O56": [9.53, 9.33, 4.41], "O59": [2.01, 5.13, 10.28], "Sn70": [9.46, 8.52, 6.21], "Sn72": [0.28, 4.16, 11.03], "Sn73": [0.86, 6.69, 8.92], "Sn75": [7.31, 6.17, 4.47], "Sn78": [9.55, 8.35, 2.68], "Sn83": [10.26, 4.9, 3.12], "Zn84": [9.29, 6.43, 0.03], "Zn87": [10.49, 2.16, 4.26], "Zn93": [6.1, 4.17, 2.31], "Zn94": [1.88, 7.19, 2.9], "Zn96": [8.81, 6.01, 7.68], "Zn100": [5.59, 1.23, 2.73], "Zn101": [7.47, 0.51, 5.58], "H105": [8.23, 6.84, 2.99]}}, {"charge": "0", "unpaired_electrons": 1, "carriers": "some spread over the cell", "bonds_of_the_added_H": "Sn at 1.86, Sn at 2.04 Å", "atoms_with_most_spin": [{"atom": "Sn65", "spin": 0.04, "from_the_added_atom_angstrom": 8.1, "bonds": "O at 1.98, O at 2.04, O at 2.04, O at 2.07, O at 2.30, O at 2.50 Å"}], "unpaired_electrons_tried_in_either_method": [1], "starts": {"HSE06": 3, "r²SCAN": 9}, "largest_force_ev_per_angstrom": 0.029, "relaxed_positions_of_atoms_that_moved_over_0.15_angstrom": {"O1": [8.89, 0.81, 0.56], "O4": [8.87, 6.71, 5.73], "O6": [-0.1, 6.93, 3.35], "O10": [1.52, 5.3, 7.68], "O16": [0.07, 9.87, 6.45], "O20": [10.32, 5.59, 9.77], "O21": [7.46, 6.52, 10.64], "O23": [9.92, 2.69, 2.41], "O27": [7.81, 9.11, 2.15], "O32": [0.36, 4.04, 4.54], "O33": [3.44, 2.96, 10.11], "O38": [8.97, 1.73, 5.28], "O46": [8.51, 4.52, 4.09], "O50": [7.76, 9.59, 6.81], "O51": [10.47, 5.29, 1.21], "O55": [10.19, 10.3, 9.13], "O56": [9.51, 9.32, 4.42], "O59": [1.98, 5.19, 10.33], "Sn70": [9.46, 8.52, 6.22], "Sn72": [0.26, 4.17, 11.02], "Sn75": [7.32, 6.16, 4.48], "Sn78": [9.55, 8.35, 2.68], "Sn83": [10.26, 4.89, 3.11], "Zn84": [9.29, 6.46, 0.01], "Zn87": [10.49, 2.16, 4.29], "Zn93": [6.07, 4.16, 2.33], "Zn94": [1.87, 7.19, 2.93], "Zn96": [8.85, 6.01, 7.74], "Zn100": [5.59, 1.22, 2.74], "Zn101": [7.48, 0.5, 5.59], "H105": [8.21, 6.84, 3.0]}}, {"charge": "−1", "unpaired_electrons": 0, "carriers": "some spread over the cell", "bonds_of_the_added_H": "Sn at 1.85, Sn at 2.05 Å", "other_minima": [{"uncorrected_energy_over_this_in_hse06_ev": 0.86, "unpaired_electrons": 2}], "unpaired_electrons_tried_in_either_method": [0, 2], "starts": {"HSE06": 2, "r²SCAN": 27}, "largest_force_ev_per_angstrom": 0.038, "relaxed_positions_of_atoms_that_moved_over_0.15_angstrom": {"O1": [8.9, 0.81, 0.57], "O4": [8.88, 6.7, 5.74], "O6": [-0.11, 6.94, 3.34], "O10": [1.54, 5.28, 7.68], "O16": [0.08, 9.87, 6.43], "O18": [10.22, 7.59, 7.9], "O20": [10.3, 5.59, 9.72], "O21": [7.46, 6.52, 10.65], "O23": [9.92, 2.71, 2.41], "O27": [7.8, 9.08, 2.13], "O32": [0.37, 4.06, 4.52], "O33": [3.44, 2.98, 10.12], "O38": [8.98, 1.72, 5.28], "O42": [0.59, 0.53, 0.12], "O46": [8.51, 4.52, 4.09], "O50": [7.76, 9.59, 6.81], "O51": [10.45, 5.3, 1.19], "O55": [10.19, 10.3, 9.13], "O56": [9.48, 9.32, 4.42], "O59": [1.94, 5.27, 10.39], "Sn70": [9.47, 8.52, 6.22], "Sn72": [0.25, 4.18, 11.0], "Sn75": [7.33, 6.16, 4.48], "Sn78": [9.54, 8.36, 2.68], "Sn83": [10.26, 4.89, 3.09], "Zn84": [9.31, 6.48, -0.02], "Zn87": [10.5, 2.17, 4.29], "Zn93": [6.04, 4.14, 2.33], "Zn94": [1.87, 7.2, 2.94], "Zn95": [-0.2, 1.07, 1.88], "Zn96": [8.89, 6.01, 7.77], "Zn100": [5.59, 1.21, 2.73], "Zn101": [7.49, 0.5, 5.59], "H105": [8.21, 6.84, 3.01]}}]}